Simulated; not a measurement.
{"formula": "K3CaMg2H9", "space_group": "P-3m1", "property": "relaxed structure and formation energy", "method": {"name": "r²SCAN", "program": "dft", "known_error": "On compounds other than oxides and halides in our tests, it missed measured formation enthalpies by 0.06 eV per atom and volumes by 1.6% on average. Its competing phases and elements may have used any of our builds. Put on one zero, their energies agreed within 0.13 meV per atom in nine of ten, but about one magnetic run in fifty ended in another state."}, "notes": ["A learned potential took the relaxation's first steps, and DFT finished it. No distortion of lower symmetry was looked for, except any that an order of spins or orbitals brings, so the crystal may be unstable against one.", "The hull is built from a list of measured and predicted phases of these elements, in the same method. Most of those were relaxed by a learned potential and then loosely by DFT, which in a few left the potential's cell as it was.", "The formation energy leaves out zero-point energy, which matters with so much hydrogen.", "A label such as K1 counts that element's sites, in the structure's order.", "The formation energy is relative to bcc K, fcc Ca, hcp Mg and H₂ molecules.", "Our list of phases has no other structure of this formula, so none was compared.", "The gap in r²SCAN is typically 20 to 30% too narrow, by our tests."], "values": {"formation_energy_eV_per_atom": -0.394, "energy_above_hull_meV_per_atom": 25, "cohesive_energy_eV_per_atom": 2.33, "band_gap_eV": 3.73, "gap_is_direct": false, "least_direct_gap_eV": 3.74, "density_g_per_cm3": 1.68, "volume_Å3_per_atom": 14.18, "magnetic_order": "none", "dimensions_of_bonding": 3, "is_polar": false, "nearest_neighbours_Å": {"Mg–H": 1.95, "Ca–H": 2.21, "K–H": 2.86}, "neighbours": {"K1": "12 H (6 at 2.90 and 6 at 2.92 Å) [KH₁₂ cuboctahedron]", "K2": "12 H (3 at 2.86, 6 at 2.92 and 3 at 3.05 Å) [KH₁₂ cuboctahedron]", "Ca": "6 H at 2.21 Å [CaH₆ octahedron]", "Mg": "6 H (3 at 1.95 and 3 at 2.05 Å) [MgH₆ octahedron]", "H1": "2 Mg at 2.05 Å (180° apart) and 4 K (2 at 2.86 and 2 at 2.92 Å)", "H2": "1 Mg at 1.95 Å, 1 Ca at 2.21 Å and 4 K (1 at 2.90, 2 at 2.92 and 1 at 3.05 Å)"}, "shortest_distances_of_other_pairs_Å": {"K–Mg": 3.47, "K–Ca": 3.6}, "lowest_mixture_of_other_formulas": [{"formula": "K3Mg2H7", "space_group": "I4/mmm", "share_of_atoms": 0.8, "formation_energy_eV_per_atom": -0.355, "structure_is_from": "Alexandria"}, {"formula": "CaH2", "space_group": "Pnma", "share_of_atoms": 0.2, "formation_energy_eV_per_atom": -0.673, "structure_is_from": "the Materials Project"}], "energy_above_that_mixture_meV_per_atom": 25}, "structure": {"cell": {"a": 5.842, "c": 7.199}, "sites": [["K", "1a", 0, 0, 0], ["K", "2d", "1/3", "2/3", 0.3213], ["Ca", "1b", 0, 0, 0.5], ["Mg", "2d", "1/3", "2/3", 0.8389], ["H", "3e", 0.5, 0, 0], ["H", "6i", 0.1758, 0.8242, 0.6819]], "relaxed_in": "r²SCAN", "before_relaxation": {"source": "a calculated one from the Alexandria database", "space_group": "P-3m1", "cell": {"a": 5.838, "c": 7.199}, "sites": [["K", "1a", 0, 0, 0], ["K", "2d", "1/3", "2/3", 0.3211], ["Ca", "1b", 0, 0, 0.5], ["Mg", "2d", "1/3", "2/3", 0.8396], ["H", "3e", 0.5, 0, 0], ["H", "6i", 0.1757, 0.8243, 0.6821]]}}, "notes_on_the_results": {"notes": ["Through its 6 H, Ca shares corners with 6 Mg. Through its 6 H, Mg shares corners with 3 Ca and 3 Mg (Mg–H–Mg 180°). That count leaves out K.", "No moments survive from a start with parallel spins.", "The band gap is indirect, from a point near k = (0.39, 0, 0.28) to M. At their nearest, the two edges' k-points lie 0.28 Å⁻¹ apart. The least direct gap lies at M. Here k is in the reciprocal axes of the conventional cell."]}, "run_times": {"relaxation_and_ground_state": ["The learned potential PET-MAD, first guess at the structure, which DFT may not use (15 atoms): 10 s on 4 vCPUs (AMD EPYC).", "r²SCAN single point, 2 runs (15 atoms): 7 s (243 k-points) and 11 s (4×4×4 k-mesh, spin-polarised) on 4 vCPUs (Intel Xeon).", "r²SCAN relaxation (15 atoms, 4×4×4 k-mesh, 5 steps): 10 s on 4 vCPUs (Intel Xeon).", "r²SCAN single point with band energies, 2 runs (15 atoms, 4×4×4 k-mesh): 6 s (bands at 24 k-points) and 7 s (bands at 39 k-points) on 4 vCPUs (Intel Xeon).", "Together these used 3.4 vCPU-minutes."]}}